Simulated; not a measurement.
{"formula": "Rb2GeO2Se", "space_group": "C2/m", "property": "relaxed structure and formation energy", "method": {"name": "r²SCAN+rVV10", "program": "dft"}, "notes": ["A learned potential took the relaxation's first steps, and DFT finished it. No distortion of lower symmetry was looked for, except any that an order of spins or orbitals brings, so the crystal may be unstable against one.", "The hull is built from a list of measured and predicted phases of these elements, in the same method. Most of those were relaxed by a learned potential and then loosely by DFT, which in a few left the potential's cell as it was.", "A label such as Rb1 counts that element's sites, in the structure's order.", "Our list of phases has no other structure of this formula, so none was compared.", "The gap in r²SCAN+rVV10 is typically 20 to 30% too narrow, by our tests."], "values": {"formation_energy_eV_per_atom": -1.619, "energy_above_hull_meV_per_atom": 51, "cohesive_energy_eV_per_atom": 3.97, "band_gap_eV": 2.99, "gap_is_direct": false, "least_direct_gap_eV": 3.0, "density_g_per_cm3": 3.97, "volume_Å3_per_atom": 24.7, "magnetic_order": "none", "dimensions_of_bonding": 3, "is_polar": false, "nearest_neighbours_Å": {"Ge–O": 1.71, "Ge–Se": 2.29, "Rb–O": 2.83}, "neighbours": {"Rb1": "5 O (2 at 2.96, 1 at 2.98 and 2 at 3.38 Å) and 2 Se at 3.35 and 3.43 Å", "Rb2": "2 O at 2.83 and 2.89 Å (106° apart) and 3 Se (1 at 3.36 and 2 at 3.39 Å) [RbO₂Se₃ square pyramid]", "Ge": "3 O (1 at 1.71 and 2 at 1.85 Å) and 1 Se at 2.29 Å [GeO₃Se tetrahedron, angles 87 to 116°]", "O1": "2 Ge at 1.85 Å (93° apart) and 2 Rb at 2.96 Å", "O2": "1 Ge at 1.71 Å and 5 Rb (3 at 2.83 to 2.98 and 2 at 3.38 Å)", "Se": "1 Ge at 2.29 Å and 5 Rb at 3.35 to 3.43 Å"}, "shortest_distances_of_other_pairs_Å": {"Ge–Ge": 2.68, "Rb–Rb": 3.42, "Rb–Ge": 3.55}, "lowest_mixture_of_other_formulas": [{"formula": "Rb2GeO3", "space_group": "Pnma", "share_of_atoms": 0.417, "formation_energy_eV_per_atom": -1.949, "structure_is_by_analogy": true}, {"formula": "Rb4GeSe4", "space_group": "P-43n", "share_of_atoms": 0.375, "formation_energy_eV_per_atom": -1.191, "structure_is_by_analogy": true}, {"formula": "Rb2Ge4O9", "space_group": "P-3c1", "share_of_atoms": 0.208, "formation_energy_eV_per_atom": -1.973, "structure_is_from": "the Materials Project"}], "energy_above_that_mixture_meV_per_atom": 51}, "structure": {"cell": {"a": 13.052, "b": 6.661, "c": 8.543, "beta": 127.06}, "sites": [["Rb", "4i", 0.0962, 0, 0.307], ["Rb", "4i", 0.3646, 0, 0.2618], ["Ge", "4i", 0.387, 0, 0.8203], ["O", "4g", 0, 0.3093, 0], ["O", "4i", 0.3796, 0, 0.6133], ["Se", "4i", 0.1938, 0, 0.7704]], "relaxed_in": "r²SCAN+rVV10", "before_relaxation": {"source": "a calculated one from the Open Quantum Materials Database", "space_group": "C2/m", "cell": {"a": 13.229, "b": 6.682, "c": 8.764, "beta": 127.7}, "sites": [["Rb", "4i", 0.0936, 0, 0.3108], ["Rb", "4i", 0.3585, 0, 0.253], ["Ge", "4i", 0.3881, 0, 0.8186], ["O", "4g", 0, 0.3065, 0], ["O", "4i", 0.3825, 0, 0.6161], ["Se", "4i", 0.1939, 0, 0.7659]]}}, "notes_on_the_results": {"notes": ["Through its 3 O and 1 Se, Ge shares an edge with 1 Ge. That count leaves out Rb.", "The formation energy is relative to bcc Rb, diamond Ge, O₂ molecules and trigonal Se.", "The Rb₂GeO₃ in the mixture lies 9 meV per atom below a measured form, which is in space group P2_1/c (COD 7222595).", "No moments survive from a start with parallel spins.", "The band gap is indirect, from a point near k = (0, 0.19, 0) to Γ. At their nearest, the two edges' k-points lie 0.18 Å⁻¹ apart. The least direct gap lies at Γ. Here k is in the reciprocal axes of the conventional cell."], "on_the_method": {"known_error": "On compounds with a large volume per atom in our tests, it missed measured formation enthalpies by 0.06 eV per atom and volumes by 1.7% on average. Its competing phases and elements may have used any of our builds. Put on one zero, their energies agreed within 0.13 meV per atom in nine of ten, but about one magnetic run in fifty ended in another state."}}, "run_times": {"relaxation_and_ground_state": ["The learned potential PET-MAD, first guess at the structure, which DFT may not use (12 atoms): 18 s on 4 vCPUs (Intel Xeon).", "r²SCAN+rVV10 single point (12 atoms, 36 k-points, spin-polarised): 18 s on 4 vCPUs (Intel Xeon).", "r²SCAN+rVV10 single point (12 atoms, 144 k-points): 7 s on 16 vCPUs (Intel Xeon).", "r²SCAN+rVV10 relaxation (12 atoms, 36 k-points, 6 steps): 10 s on 16 vCPUs (Intel Xeon).", "r²SCAN+rVV10 single point with band energies (12 atoms, 36 k-points, bands at 77 k-points): 9 s on 16 vCPUs (Intel Xeon).", "r²SCAN+rVV10 single point with band energies (12 atoms, 36 k-points, bands at 14 k-points): 14 s on 4 vCPUs (Intel Xeon).", "Together these used 10 vCPU-minutes."]}}